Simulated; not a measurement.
{"formula": "LiTlCe2Br8", "space_group": "P2/m", "property": "magnetic ground state among collinear orders", "method": {"name": "r²SCAN+U (U = 1 eV on Ce)", "program": "dft", "known_error": "On oxides and halides of Ce and uranium we have tested it on only two measured magnets, which are too few to give its error."}, "notes": ["The moments are spins alone, and a site's is that within a sphere whose radius is about 0.4 of its atom's shortest bond.", "The values with spin–orbit coupling rest on a further run, with no atom moved and the spins started along c. All the others leave it out. A small change in Ce's spin doesn't show that the coupling matters little.", "The electrons with a U may settle in several states, and this is the lowest that a search found in this cell. The moment on Ce is the spin alone, without the orbital moment, which opposes the spin and is usually larger.", "In our tests on UO₂, CeO₂ and CeF₃, the gap in r²SCAN+U was about 1 to 3 eV too narrow (against the measured gaps in Chen and Kaltsoyannis, J. Phys. Chem. C 126, 11426, 2022; Lukens et al., Chemical Science, 2023; and Itoh et al., Journal of Luminescence, 2009)."], "caution": "Some of these results are doubtful; see the notes after them.", "structure": {"cell": {"a": 6.824, "b": 9.031, "c": 7.09, "beta": 94.78}, "sites": [["Li", "1a", 0, 0, 0], ["Tl", "1b", 0, 0.5, 0], ["Ce", "2l", 0.5, 0.2417, 0.5], ["Br", "2m", 0.2678, 0, 0.6547], ["Br", "2n", 0.2757, 0.5, 0.634], ["Br", "4o", 0.2406, 0.2141, 0.1618]], "relaxed_in": "r²SCAN+U (U = 1 eV on Ce)", "starting_structure": "a calculated one from the Alexandria database"}, "values": {"magnetic_order": "antiferromagnetic", "kind_of_order_is_decided_in_this_method": false, "net_moment_μB_per_formula_unit": 0.0, "site_moments_μB": {"Ce": [1.01, -1.01]}, "with_spin_orbit": {"sizes_of_spin_moments_μB": {"Ce": 1.0}}, "without_it_on_the_same_k_points": {"sizes_of_spin_moments_μB": {"Ce": 1.01}}, "list_of_orders": [{"order": "spins opposed in all of the Ce–Ce pairs at 4.37 Å, all at 4.67 Å, all at 6.82 Å and none at 7.09 Å", "energy_meV_per_magnetic_atom": -0.2}, {"order": "spins opposed in all of the Ce–Ce pairs at 4.37 Å, all at 4.67 Å, none at 6.82 Å and all at 7.09 Å", "energy_meV_per_magnetic_atom": -0.2}, {"order": "the ground state's order (spins opposed in all of the Ce–Ce pairs at 4.37 Å, all at 4.67 Å, none at 6.82 Å and none at 7.09 Å)", "energy_meV_per_magnetic_atom": -0.2}, {"order": "spins opposed in all of the Ce–Ce pairs at 4.37 Å, all at 4.67 Å, all at 6.82 Å and all at 7.09 Å", "energy_meV_per_magnetic_atom": -0.2}, {"order": "parallel spins", "energy_meV_per_magnetic_atom": 0}]}, "ground_state": {"method": "r²SCAN+U", "program": "dft", "energy_above_hull_meV_per_atom": 72}, "notes_on_the_results": {"notes": ["By their coarse meshes of k-points, the list's energies can be several meV off.", "The lowest orders that were compared lie within 1 meV per magnetic atom of each other, so in this method the crystal would order only below about 10 K, if at all, unless other pairs of spins couple more strongly.", "The magnetic order is undecided, since the lowest states are too close to rank with confidence. One of them has a net moment of 2.0 μB per formula unit, and the values are for another. Spins are opposed in all of the Ce–Ce pairs at 4.37 Å and in all at 4.67 Å. The spins form alternating (010) layers, 4.4 to 4.7 Å apart.", "This is the lowest state found from 17 collinear starts. The list's distances and energies, per Ce, are from rougher runs with fewer k-points, on the structure relaxed from parallel spins. With the full k-points, and relaxed only where that promised a gain, this state lies 0.2 meV per Ce below parallel spins. Relaxing this order promised next to no gain, so its structure is the one to which the parallel start relaxed. The gap depends on the order: in r²SCAN+U and on the same k-points, another state, with a net moment of 2.0 μB per formula unit, has a gap that is 0.06 eV narrower. The list leaves out further states, from −0.1 up."]}}